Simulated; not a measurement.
{"formula": "Pd2Au2Zn3", "space_group": "C2/m", "property": "optical response and colour of a metal", "method": {"name": "r²SCAN", "program": "dft", "known_error": "In our tests on 21 metals, its reflectance near 633 nm missed the measured one by 4 percentage points in the median, but by 19 to 28 in copper, TiN and AuAl₂, and in an earlier test by 38 in VN."}, "notes": ["The spectrum is that of independent particles, without local fields or spin–orbit coupling. The free electrons' damping isn't calculated, but taken as 0.1 eV. The transitions between bands are smeared by 0.1 eV, and their lifetimes, which would smooth peaks and dips, are left out.", "A reflectance is a flat surface's at normal incidence, and the colour is that of its mirror reflection in daylight. They and ε are means over polarisations. The film is free-standing and has that mean ε, and the sunlight is AM1.5G. The sphere is far smaller than the wavelength, and a value for a range is a mean over photon energy.", "r²SCAN puts the filled d bands of Au too high, so any transitions from them begin too low, in a true metal by some tenths of an eV.", "The lowest plasmon is taken as the first energy at which ε₁ rises through zero with an ε₂ under 2, or under 5 if that zero is sharp."], "values": {"unscreened_plasma_energy_of_free_electrons_eV": 6.82, "least_unscreened_plasma_energy_over_polarisations_eV": 6.25, "polarisation_of_plasmon_and_onset": "in the direction in which the crystal conducts best", "lowest_plasmon_eV": null, "interband_onset_eV": null, "reflectance_percent": {"450 nm": 54, "550 nm": 62, "633 nm": 69, "650 nm": 70}, "permittivity_at_633_nm": {"ε1": -11, "ε2": 12}, "interband_ε2": {"0.5 eV": 52, "0.75 eV": 41, "1 eV": 31, "1.25 eV": 20, "1.5 eV": 14, "2 eV": 11, "3 eV": 8.3, "5 eV": 5.4}, "plasmonic_quality_−ε1/ε2_at_633_nm": 0.89, "colour_CIELAB": {"L*": 83, "a*": 2, "b*": 8, "C*": 9}, "sunlight_absorbed_by_an_opaque_piece_percent": 29, "daylight_through_a_10_nm_film_percent": 35, "width_of_hyperbolic_range_eV": 0.0, "absorption_of_a_small_sphere_in_water_um2_per_um3": {"400 to 700 nm": 25, "700 to 1350 nm": 3.8}, "mean_interband_ε2_from_800_to_2500_nm": 30}, "structure": {"cell": {"a": 7.998, "b": 4.027, "c": 7.872, "beta": 118.4}, "sites": [["Pd", "4i", 0.2583, 0, 0.8764], ["Au", "4i", 0.241, 0, 0.3765], ["Zn", "2a", 0, 0, 0], ["Zn", "4i", 0.4891, 0, 0.2528]], "relaxed_in": "r²SCAN", "starting_structure": "a calculated one from the Alexandria database"}, "ground_state": {"method": "r²SCAN", "program": "dft", "energy_above_hull_meV_per_atom": 48, "magnetic_order": "none"}, "notes_on_the_results": {"notes": ["The free electrons' plasma energy is 6.82 eV (7.8 nearly perpendicular to the bc plane, 6.3 at 3° from c and 6.3 along b). The plasmon is given for light polarised in the direction in which the crystal conducts best. That polarisation's ε₁ first rises through zero at 8.39 eV, but with an ε₂ of 2.9 that is too damped to count as a plasmon. With such a loss a zero counts only if its width is under a fifth of its energy, and this one's width is more than that energy. That polarisation has no plasmon up to 24 eV.", "For light polarised in the direction in which the crystal conducts best, the ε₂ of the transitions between bands is already over 1 at 0.3 eV, the lowest energy that is looked at, so no onset is given.", "At 633 nm, by axis, ε is −15 + 6.8i nearly perpendicular to the bc plane, −8.4 + 15i at 9° from c and −8.4 + 14i along b. Depending on the polarisation, the reflectance runs from 63 to 82%, a contrast of 19 points.", "The absorption of a small sphere of it in water has no strong, clear peak between 0.5 and 5 eV, but rises to 84 μm² per μm³ by 5 eV. The sphere's plasmon needs ε₁ near −3.5 and a small ε₂.", "From 7.44 eV to 8 eV, the highest that is looked at, ε₁ is negative for one polarisation and positive for another. But to count as hyperbolic it has to be larger in size than ε₂ in both, and no such range is 0.05 eV wide. Within that stretch it comes nearest at 7.99 eV, where ε is −0.32 + 3.0i at 49° from c and 0.11 + 3.2i at 21° from a."]}, "run_times": {"this_property": ["r²SCAN single point with independent-particle optics (7 atoms, 512 k-points, 102 bands, k·p interpolation between the k-points): 2.2 min on 4 vCPUs (AMD EPYC)."]}}